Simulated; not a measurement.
{"formula": "Sr2Fe3O3S2", "space_group": "Pbam", "property": "band gap and magnetic moments under pressure", "method": {"name": "r²SCAN, from cells of slightly less and more volume with the shape and atoms relaxed, at 0 K", "program": "dft", "known_error": "In our tests of r²SCAN on nine mostly stiff crystals without moments, the gap's dE/d ln V was on average 1.0 eV from the measured one and its dE/dP 7 meV per GPa, though a soft crystal's error per GPa can be many times that, and those tests say nothing of a magnet's slopes."}, "notes": ["The remaining notes are on the crystal's structure and ground state.", "r²SCAN can choose the wrong magnetic order, or give one to a crystal that really has none.", "r²SCAN puts the magnetic metals Cr, Fe and Co too low in energy beside many of their compounds, so this crystal's energy above the hull may be too high."], "caution": "The crystal's structure or ground state is in some doubt; see the notes after the results.", "structure": {"cell": {"a": 7.653, "b": 9.904, "c": 3.922}, "sites": [["Sr", "4g", 0.0909, 0.3417, 0], ["Fe", "2a", 0, 0, 0], ["Fe", "4h", 0.2469, 0.5851, 0.5], ["O", "2d", 0, 0.5, 0.5], ["O", "4g", 0.2325, 0.091, 0], ["S", "4h", 0.1008, 0.8404, 0.5]], "relaxed_in": "r²SCAN", "starting_structure": "a calculated one from the Open Quantum Materials Database"}, "values": {"gap_slope_with_pressure_meV_per_GPa": -26.0, "gap_slope_with_log_volume_eV": 2.29, "least_direct_gap_slope_with_log_volume_eV": 2.16, "log_moment_slope_with_log_volume": 0.09, "hydrostatic_bulk_modulus_GPa": 87.9}, "ground_state": {"method": "r²SCAN", "program": "dft", "energy_above_hull_meV_per_atom": 74, "band_gap_eV": 0.79, "magnetic_order": "antiferromagnetic"}, "notes_on_the_results": {"notes": ["With 2% less and more volume (steps of 0.02 in ln V), and the shape and atoms relaxed, in the same magnetic order, the pressure changes by +1.84 and −1.67 GPa, which is a bulk modulus of 87.9 GPa. Each 1% of volume changes a by 0.51%, b by 0.46% and c by 0.03%.", "The r²SCAN gap changes by −48 meV when squeezed and by +44 meV when stretched, so dE/d ln V is 2.29 eV and dE/dP is −26.0 meV per GPa.", "The least direct gap changes by −45 meV when squeezed and by +42 meV when stretched, so its dE/d ln V is 2.16 eV and its dE/dP is −24.6 meV per GPa.", "The integral of the spin density's size, which is 1.11 μB per atom, changes by −0.19% when squeezed and by +0.18% when stretched, so d ln m/d ln V is 0.09.", "The remaining notes are on the crystal's structure and ground state.", "In its magnetic order, a distortion shifts atoms by up to 0.08 Å, which is averaged out in the structure that is given.", "Without a U, the gap in r²SCAN of a compound with moments on an open d shell can be several times too narrow."]}, "run_times": {"this_property": ["r²SCAN relaxation in a fixed cell, 9 runs (40 atoms, 60 k-points, spin-polarised): from 2.0 min (4 steps) to 3.5 min (6 steps) on 16 vCPUs (AMD EPYC), summing to 24 min.", "r²SCAN single point with band energies, 3 runs (40 atoms, 60 k-points, spin-polarised): from 65 s (bands at 16 k-points) to 97 s (bands at 28 k-points) on 16 vCPUs (AMD EPYC), summing to 4.1 min.", "Together these used 7.5 vCPU-hours."]}}